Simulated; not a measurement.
{"formula": "BaV13O18", "space_group": "P1", "property": "a calculation that gave no result", "of": {"calculation": "a slab", "settings": {"faces": 3, "most_electrons": 3000, "hybrid_electrons": 1200, "states": true, "thickness": 12, "hybrid": true}, "face": "(-2 1 3)"}, "method": {"name": "a slab, for the crystal as relaxed in r²SCAN+U (U = 1 eV on V)", "program": "dft"}, "notes": ["The remaining notes are on the crystal's structure and ground state.", "In our tests on oxides, the gap in r²SCAN with a U missed measured ones by 0.5 eV on average, and was about as often too wide as too narrow.", "r²SCAN+U can choose the wrong magnetic order, or give one to a crystal that really has none.", "With a U, an order of the d orbitals can distort a crystal far more than it really does."], "caution": "The crystal's structure or ground state is in some doubt; see the notes after the results.", "structure": {"cell": {"a": 7.206, "b": 7.786, "c": 7.819, "alpha": 110.62, "beta": 108, "gamma": 107.72}, "sites": [["Ba", "1a", 0, 0, 0], ["V", "1a", 0.0746, 0.5135, 0.1892], ["V", "1a", 0.1265, 0.1902, 0.678], ["V", "1a", 0.2408, 0.5767, 0.6336], ["V", "1a", 0.3344, 0.9506, 0.5731], ["V", "1a", 0.4005, 0.631, 0.0529], ["V", "1a", 0.4381, 0.3217, 0.5113], ["V", "1a", 0.4989, 0.0068, 0.9941], ["V", "1a", 0.5611, 0.6787, 0.4844], ["V", "1a", 0.6002, 0.3536, 0.9406], ["V", "1a", 0.6676, 0.0577, 0.4292], ["V", "1a", 0.767, 0.4247, 0.3628], ["V", "1a", 0.8735, 0.802, 0.3085], ["V", "1a", 0.9229, 0.4865, 0.8047], ["O", "1a", 0.051, 0.6692, 0.4514], ["O", "1a", 0.1141, 0.3775, 0.9379], ["O", "1a", 0.1628, 0.0626, 0.4215], ["O", "1a", 0.226, 0.7314, 0.8949], ["O", "1a", 0.2608, 0.4354, 0.375], ["O", "1a", 0.3097, 0.0968, 0.835], ["O", "1a", 0.3834, 0.7845, 0.3258], ["O", "1a", 0.4087, 0.4562, 0.7836], ["O", "1a", 0.4994, 0.8294, 0.7223], ["O", "1a", 0.503, 0.1729, 0.2738], ["O", "1a", 0.5882, 0.5374, 0.2093], ["O", "1a", 0.6197, 0.2158, 0.6671], ["O", "1a", 0.6652, 0.8996, 0.1633], ["O", "1a", 0.7423, 0.5656, 0.6186], ["O", "1a", 0.7855, 0.2624, 0.1064], ["O", "1a", 0.827, 0.9378, 0.566], ["O", "1a", 0.8821, 0.6208, 0.0478], ["O", "1a", 0.9563, 0.3324, 0.5471]], "relaxed_in": "r²SCAN+U (U = 1 eV on V)", "starting_structure": "a measured one from the Crystallography Open Database"}, "ground_state": {"method": "r²SCAN+U", "program": "dft", "energy_above_hull_meV_per_atom": 2, "magnetic_order": "ferrimagnetic", "kind_of_order_is_decided_in_this_method": false}, "notes_on_the_results": {"notes": ["The slab of (-2 1 3) gave no values. A run needed more time or memory than it was given.", "The remaining notes are on the crystal's structure and ground state.", "Its volume ends 7% larger than in the measured structure from which it began, which is beyond the usual error.", "The crystal's relaxation began in space group R-3 with 32 atoms in the primitive cell, and didn't keep that symmetry.", "The magnetic order is undecided, since the runs disagree on how the lowest states rank."]}, "run_times": {"this_calculation": ["The learned potential PET-OMat, first guess at the structure, which DFT may not use (32 atoms): 10 s on 4 vCPUs (AMD EPYC).", "The learned potential PET-OMat, screening and relaxations of candidate slabs, 6 runs: from 9 s (at most 96 atoms) to 5.5 min (at most 96 atoms, 12 faces) on 16 vCPUs (AMD EPYC), summing to 13 min.", "r²SCAN+U single point, 5 runs (spin-polarised, cell with vacuum): from 12 min (256 atoms, 6 k-points) to 3.9 h (256 atoms, 20 k-points) on 32 vCPUs, summing to 7.2 h.", "r²SCAN+U single point, 5 runs (spin-polarised): from 63 s (32 atoms, 102 k-points) to 7.1 min (32 atoms, 640 k-points) on 16 vCPUs (AMD EPYC), summing to 17 min.", "r²SCAN+U single point, out of memory, 2 runs (20 k-points, spin-polarised, cell with vacuum): 22 s (256 atoms) and 31 s (288 atoms) on 32 vCPUs.", "r²SCAN+U relaxation in a fixed cell, 2 runs (4 k-points, spin-polarised, cell with vacuum): 16 min (160 atoms, 13 steps) and 21 min (256 atoms, 8 steps) on 32 vCPUs (AMD EPYC).", "r²SCAN+U relaxation in a fixed cell (32 atoms, 102 k-points, spin-polarised, 7 steps): 2.6 min on 16 vCPUs (AMD EPYC).", "r²SCAN+U single point with band energies (256 atoms, 6 k-points, bands at 14 k-points, spin-polarised, cell with vacuum): 23 min on 32 vCPUs (AMD EPYC).", "r²SCAN+U single point with band energies, 2 runs (32 atoms, bands at 1 k-point, spin-polarised): 20 s (3×3×3 k-mesh) and 43 s (4×4×4 k-mesh) on 16 vCPUs (AMD EPYC).", "HSE06 single point with band energies (32 atoms, 3×3×3 k-mesh, bands at 4 k-points, spin-polarised): 4.0 min on 16 vCPUs (AMD EPYC).", "Together these used 273 vCPU-hours."]}}